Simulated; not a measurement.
{"formula": "Ni3Cu", "space_group": "P4/mmm", "property": "magnetic moments under pressure", "method": {"name": "r²SCAN, from cells of slightly less and more volume with the shape and atoms relaxed, at 0 K", "program": "dft", "known_error": "In our tests of r²SCAN on three strongly magnetic metals, the net moment's fall with pressure was within 12% of the measured one in two of them, but three times too small in YFe₂, and in 29 crystals whose d ln m/d ln V was 1 or more, another meta-GGA found no magnetic order in half, and typically differed by a factor of two in the rest."}, "notes": ["The remaining notes are on the crystal's structure and ground state.", "r²SCAN can give a metal moments that are too large, or that the real one lacks, and can choose the wrong order."], "caution": "The crystal's structure or ground state is in some doubt; see the notes after the results.", "structure": {"cell": {"a": 2.475, "c": 7.004}, "sites": [["Ni", "1a", 0, 0, 0], ["Ni", "2h", 0.5, 0.5, 0.2427], ["Cu", "1b", 0, 0, 0.5]], "relaxed_in": "r²SCAN", "starting_structure": "a calculated one from the Alexandria database"}, "values": {"log_moment_slope_with_log_volume": 0.85, "hydrostatic_bulk_modulus_GPa": 203}, "ground_state": {"method": "r²SCAN", "program": "dft", "energy_above_hull_meV_per_atom": 32, "magnetic_order": "antiferromagnetic", "kind_of_order_is_decided_in_this_method": false}, "notes_on_the_results": {"notes": ["With 2% less and more volume (steps of 0.02 in ln V), and the shape and atoms relaxed, in the same magnetic order, the pressure changes by +4.27 and −3.87 GPa, which is a bulk modulus of 203 GPa. Each 1% of volume changes a by 0.32% and c by 0.35%.", "The integral of the spin density's size, which is 0.61 μB per atom, changes by −1.70% when squeezed and by +1.70% when stretched, so d ln m/d ln V is 0.85.", "The remaining notes are on the crystal's structure and ground state.", "Another structure of this formula, one from Alexandria in space group R-3m, lies 6 meV per atom below the crystal.", "The magnetic order is undecided, since the lowest states are too close to rank with confidence."]}, "run_times": {"this_property": ["r²SCAN relaxation in a fixed cell, 7 runs (8 atoms, 1,024 k-points, spin-polarised): from 13 s (1 step) to 38 s (3 steps) on 16 vCPUs, summing to 2.3 min."]}}